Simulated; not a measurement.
{"formula": "CdSbP", "space_group": "C2", "property": "point defect", "of": {"defect": "Sb vacancy"}, "method": {"name": "r²SCAN+rVV10 supercell at one k-point, searched from several starting structures in PBEsol, corrected for its size, and set against HSE06's band edges", "program": "VASP 6.6.1, with our DFT code for the band edges and the permittivity, and pydefect 0.10.1 for the correction"}, "notes": ["Charges from +3 to −1 were calculated, in a supercell of 48 atoms whose images lie 11.5 Å apart. There, at one mean-value k-point, away from Γ, VASP relaxed 14 defect structures with PBEsol, and then, with r²SCAN+rVV10, the best at each charge that the defect held. A relaxation stops, often at its first step in the second functional, once it is predicted to gain under 4 meV more in the first or 8 meV in the second, and that gain is counted. One that runs out of steps may have up to 50 meV left. The size correction (after Kumagai and Oba) uses a static permittivity of 19 to 24 by axis."], "caution": "Some of these results are doubtful; see the notes after them.", "values": {"host_band_gap_eV": 0.71, "stable_charges": [1, 0], "transition_levels": [{"charges": "+1/0", "above_valence_band_eV": 0.7, "below_conduction_band_eV": 0.01, "kind": "shallow donor"}], "formation_energy_with_fermi_level_at_valence_band_top_eV": {"+1": 0.87, "0": 1.58, "-1": 2.45}, "formation_energy_with_fermi_level_in_mid_gap_eV": 1.23, "growth_for_these_energies": {"favours_the_defect": "most", "chemical_potentials_from_elements_at_0_K_eV": {"Sb": 0.0}, "in_equilibrium_with": ["the phases into which the crystal would decompose, in its place", "elemental Sb"]}}, "structure": {"cell": {"a": 4.75, "b": 11.494, "c": 6.212, "beta": 111.72}, "sites": [["Cd", "2a", 0, 0, 0], ["Cd", "2b", 0, 0.3053, 0.5], ["Sb", "4c", 0.0273, 0.6653, 0.7815], ["P", "4c", 0.1934, 0.358, 0.1681]], "relaxed_in": "r²SCAN+rVV10", "starting_structure": "a calculated one from the Alexandria database"}, "ground_state": {"method": "r²SCAN+rVV10", "program": "our DFT code", "energy_above_hull_meV_per_atom": 64, "magnetic_order": "none"}, "repeats": [{"of": "the study of a defect", "report": ["With r²SCAN+rVV10, our DFT code recomputed the charge states that are stable or nearly so, on VASP's structures, with its own PAW files and elemental energies. The conditions of growth, the permittivity and HSE06's shift of the band edges weren't recomputed. Our DFT code's orbitals weren't examined, so VASP's runs decide which states count, and which of them move with a band edge. VASP's values are in brackets. Counting from the valence-band top, it has (+1/0) shallow, under 0.01 eV from the conduction-band bottom by a hydrogen-like model (shallow, under 0.01 eV from the conduction-band bottom by a hydrogen-like model). The defect's formation energy in mid-gap is 1.23 eV (1.23 eV). A shallow level comes from our DFT code's own mass, but the search for a deeper state wasn't repeated.", "VASP finds no acceptor level, and the states that our DFT code repeated give none. A shallow level is a hydrogen-like estimate from our DFT code's own mass, and the search for a deeper state wasn't repeated."], "run_times": {"this_calculation": ["Our DFT code, r²SCAN+rVV10 single point, 4 runs (1 k-point): from 30 s (47 atoms, charged cell) to 73 s (47 atoms, spin-polarised) on 4 vCPUs, summing to 2.9 min.", "pydefect, finite-size charge corrections, 2 runs: 3 s each on 4 vCPUs (AMD EPYC).", "Our DFT code, r²SCAN+rVV10 single point with band energies, 2 runs (6 atoms, 180 k-points): 20 s (bands at 4 k-points) and 20 s (bands at 26 k-points) on 4 vCPUs (Intel Xeon).", "Together these used 15 vCPU-minutes."]}}], "notes_on_the_results": {"notes": ["Aligned by the mean electrostatic potential, HSE06's valence-band top lies 0.14 eV below r²SCAN+rVV10's, and its conduction-band bottom 0.13 eV above r²SCAN+rVV10's, whose gap is 0.45 eV with the supercell's settings. These values leave out spin–orbit coupling, which hardly changes the ground state's gap. Unless it is said below, a deep level stays put while those edges move, so its depth changes by that edge's shift.", "The level (+1/0) is shallow: no deeper state of its electron was found by a search that began in PBEsol, and a hydrogen-like model with a calculated band mass of 0.24 free-electron masses binds it by under 0.01 eV. No negative state was found to be stable in the gap (though the crossing (+1/−1) lies only 0.08 eV inside the conduction band).", "At a charge of +1, its nearest P (at first 2.54 Å away) moves about 0.45 Å inwards, its nearest Sb (at first 2.82 Å away) moves about 0.65 Å inwards, and its 2 nearest Cd (at first 2.87 to 2.95 Å away) move about 0.45 Å outwards, and one P and one Sb have formed a bond of 2.70 Å.", "At a charge of −1 it or the atoms near it can rearrange, but the best such structure that was found misses being stable by 0.16 eV where it comes nearest: its nearest P (at first 2.54 Å away) moves about 0.3 Å inwards, its nearest Sb (at first 2.82 Å away) moves about 0.1 Å inwards, and its 2 nearest Cd (at first 2.87 to 2.95 Å away) move by up to 0.4 Å outwards and 0.3 Å inwards.", "These energies put the crystal 64 meV per atom above its competing phases of other formulas, so it is taken as level with them, which narrows the chemical potentials' range or fixes them.", "No growth is in equilibrium with so unstable a crystal. Its own atoms' chemical potentials are on average 0.06 eV higher than those that are used, and one element's may be many times that, which would shift the formation energies, but not the levels.", "The remaining notes are on the crystal's structure and ground state.", "In r²SCAN+rVV10, a gap as narrow as this crystal's is often half the real one, or less."], "on_the_method": {"known_error": "This sort of defect wasn't checked systematically, but donors' levels deeper than 0.1 eV were 0.4 eV from measured ones on average, and anion vacancies' 0.6 eV; formation energies were 0.5 eV off for Schottky and Frenkel pairs, nearly all in halides, and a like calculation of neutral oxygen vacancies was 0.8 eV off."}}, "run_times": {"this_property": ["Our DFT code, r²SCAN single point, 2 runs (6 atoms): 9 s (60 k-points) and 45 s (240 k-points) on 4 vCPUs.", "Our DFT code, r²SCAN single point with band energies, 4 runs (6 atoms, 160 k-points): from 8 s (bands at 20 k-points) to 34 s (bands at 244 k-points) on 4 vCPUs (Intel Xeon), summing to 75 s.", "Our DFT code, HSE06 single point with band energies (6 atoms, 108 k-points, bands at 7 k-points): 2.8 min on 16 vCPUs (Intel Xeon).", "Our DFT code, r²SCAN single point with band energies (6 atoms, 180 k-points, bands at 4 k-points): 12 s on 4 vCPUs (Intel Xeon).", "Our DFT code, r²SCAN DFPT Γ-point phonons, permittivity and Born charges with their ground state (6 atoms, 160 k-points, 1,089-point k-mesh for the density and further k-points of its own for the field's response): 6.4 min on 16 vCPUs (Intel Xeon).", "pydefect, finite-size charge corrections, 13 runs: 2 to 3 s each on 4 vCPUs (Intel Xeon), summing to 27 s.", "Its runs, timed or not, include those on the perfect crystal, and any on an element, but not those behind its hull of competing phases."]}}